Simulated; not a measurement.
{"formula": "RbCd(CO3)F", "space_group": "P-6c2", "property": "Seebeck coefficient against doping and temperature", "of": {"carriers": "holes"}, "method": {"name": "Boltzmann equation at a constant relaxation time, on HSE06's bands with spin–orbit coupling, as our own script fitted them to its levels and r²SCAN's", "program": "The DFT code and BoltzTraP2 26.3.1", "known_error": "In our only tests with gaps over 1 eV in r²SCAN, on three oxides and TiCoSb, whose gaps reach 2.2 eV, it fell short of all 14 measured coefficients, typically by a third. Our checks add no k-points between the lines that a note describes, so a value can occasionally be off by several times what they show, above all where many bands cross near an edge, as in a supercell."}, "notes": ["Each mass is that of one parabolic band with as many holes and the same conductivity or Seebeck coefficient.", "The values without an axis are for grains of all orientations side by side.", "While one sign of carrier conducts, the coefficient depends on how the relaxation time changes with energy, and not on its length. The second set of values has scattering in proportion to the density of states, which in doped crystals missed measurements by more, nearly always falling short, and sometimes had the wrong sign.", "Doping only moves the Fermi level in the static crystal's bands, which is crude at 10²¹ per cm³. Phonon drag and polarons are left out, and whether the crystal can be so doped or so heated isn't calculated.", "The remaining notes are on the crystal's structure and ground state.", "The gap in r²SCAN is typically 20 to 30% too narrow, by our tests."], "caution": "Some of these results are doubtful; see the notes after them.", "values": {"net_doping_per_cm3": [1e+18, 1e+19, 1e+20, 1e+21], "seebeck_coefficient_microvolt_per_K": {"300 K": [851, 652, 454, 255], "600 K": [880, 681, 482, 282], "900 K": [887, 688, 490, 289]}, "seebeck_coefficient_with_scattering_by_density_of_states_microvolt_per_K": {"300 K": [901, 702, 505, 313], "600 K": [954, 756, 557, 357], "900 K": [959, 761, 562, 361]}, "seebeck_coefficient_by_axis_microvolt_per_K": {"a": {"300 K": [881, 683, 484, 283], "600 K": [895, 696, 498, 296], "900 K": [897, 698, 500, 298]}, "c": {"300 K": [825, 626, 428, 230], "600 K": [861, 663, 464, 264], "900 K": [873, 674, 476, 275]}}, "conductivity_over_relaxation_time_1e18_per_ohm_m_s": {"300 K": [0.0036, 0.036, 0.36, 3.5], "600 K": [0.0031, 0.031, 0.31, 3.0], "900 K": [0.0028, 0.028, 0.28, 2.7]}, "conductivity_over_relaxation_time_by_axis_1e18_per_ohm_m_s": {"a": {"300 K": [0.0025, 0.025, 0.25, 2.5], "600 K": [0.0025, 0.025, 0.25, 2.5], "900 K": [0.0024, 0.024, 0.24, 2.4]}, "c": {"300 K": [0.0058, 0.058, 0.58, 5.4], "600 K": [0.0041, 0.041, 0.41, 4.0], "900 K": [0.0035, 0.035, 0.35, 3.4]}}, "fermi_level_below_the_valence_band_top_eV": {"300 K": [-0.2, -0.14, -0.08, -0.02], "600 K": [-0.44, -0.33, -0.21, -0.08], "900 K": [-0.69, -0.51, -0.33, -0.15]}, "conductivity_mass_in_electron_masses": {"300 K": [7.8, 7.8, 7.8, 8.1], "600 K": [9.2, 9.2, 9.2, 9.4], "900 K": [10, 10, 10, 10]}, "seebeck_mass_in_electron_masses": {"300 K": [16, 16, 16, 15], "600 K": [9.9, 9.9, 9.9, 9.5], "900 K": [7.0, 7.0, 7.0, 6.7]}, "highest_power_factor_over_relaxation_time_1e10_W_per_m_K2_s": {"300 K": 23, "600 K": 24, "900 K": 23}, "doping_at_that_power_factor_per_cm3": {"300 K": 1e+21, "600 K": 1e+21, "900 K": 1e+21}, "seebeck_coefficient_at_that_power_factor_microvolt_per_K": {"300 K": 255, "600 K": 282, "900 K": 289}, "gap_of_these_bands_eV": 5.0}, "structure": {"cell": {"a": 5.215, "c": 9.093}, "sites": [["Rb", "2a", 0, 0, 0], ["Cd", "2d", "1/3", "2/3", 0.25], ["C", "2f", "2/3", "1/3", 0.25], ["O", "6k", 0.3952, 0.1231, 0.25], ["F", "2c", "1/3", "2/3", 0]], "relaxed_in": "r²SCAN", "starting_structure": "a measured one from the Crystallography Open Database"}, "ground_state": {"method": "r²SCAN", "program": "dft", "energy_above_hull_meV_per_atom": 0, "magnetic_order": "none"}, "notes_on_the_results": {"notes": ["The holes are so heavy that they may hop rather than move in bands, which the calculation assumes.", "The bands are r²SCAN's, corrected by a fit to HSE06's own levels at 38 k-points. Near the edges the fit misses a point that is left out of it by about 1 meV, on average.", "The bands have a gap of 5.00 eV, against a gap of 3.77 eV in r²SCAN with spin–orbit coupling.", "Within 0.3 eV of their top, the valence bands have maxima at Γ (one valley) and at L (3 valleys, 0.02 eV lower). Valleys with a barrier of under 15 meV between them count as one. Where two bands cross, the interpolation can make the crossing look like a valley.", "The sums count the calculated bands' states within 1.2 eV of the band edges, with BoltzTraP2's limit on the Fermi function's argument (fd._FD_XMAX) set to 60. For the second set, our script finds the mean squared velocity at each energy in bins of 0.005 meV, on up to eight randomly shifted k-meshes.", "BoltzTraP2 interpolated the bands from 198 k-points that symmetry leaves distinct, and misses further points near the edges by about 1 meV. The crystal's lattice planes lie up to 9.1 Å apart, so each k-point near a band edge was put on a line of 16 across the zone, at right angles to those planes. As a check, the sums were repeated with lines of half as many, and with a Fourier series that is smoother from one line to the next, each time with other random shifts. That changes the given tables of Seebeck coefficients and conductivities by 3% or less, with a coefficient's size taken as at least 86 μV/K and at most 500.", "The highest power factor is sought among the dopings of 10¹⁷ to 10²¹ per cm³ that give the coefficient the carriers' own sign, and leave the Fermi level within 0.5 eV of the gap. At 300, 600 and 900 K it is still rising at one of those limits."]}, "run_times": {"this_property": ["r²SCAN+SOC single point with band energies, 4 runs (14 atoms, 75 k-points): from 9 s (bands at 3 k-points) to 49 s (bands at 98 k-points) on 16 vCPUs (AMD EPYC), summing to 82 s.", "Gaussian-process model of a hybrid's correction to the bands, 3 runs: 1 s each on 4 vCPUs (AMD EPYC), summing to 3 s.", "HSE06+SOC single point with band energies, 2 runs (14 atoms, 32 k-points, light settings): 3.0 min (bands at 12 k-points) and 7.7 min (bands at 18 k-points) on 16 vCPUs (AMD EPYC).", "r²SCAN+SOC single point with band energies (14 atoms, 75 k-points, bands at 111 k-points): 57 s on 16 vCPUs (Intel Xeon).", "BoltzTraP2, band interpolation and Boltzmann transport, 3 runs (14 atoms, 16 bands): from 17 s to 24 s (both of those: 198 irreducible k-points) on 4 vCPUs (AMD EPYC), summing to 63 s.", "BoltzTraP2, band interpolation and search for valleys (14 atoms, 16 bands, 93 irreducible k-points): 2 s on 4 vCPUs (AMD EPYC).", "Together these used 3.5 vCPU-hours."]}}